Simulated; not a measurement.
{"formula": "CoSn2", "space_group": "I4/mcm", "property": "surface energy and work function", "of": {"face": "(1 1 0)", "terminations": ["2 Sn, with Sn at 1.49 Å beneath it as cut", "Sn, with 2 Co at 0.74 Å beneath it as cut"]}, "method": {"name": "r²SCAN on a slab", "program": "dft", "known_error": "In our r²SCAN tests on four faces of Fe and Ni, work functions were 0.25 to 1.0 eV too low, and Fe's mean surface energy matched measurement; other magnets' are untested."}, "notes": ["The slab was started in the crystal's magnetic order, and no other was tried at the face.", "The surface stress is rough: in our test on one face of a metal, it went from 0.8 to 1.9 N/m with the mesh and the thickness.", "The moments are sizes, for each element's outermost atoms, however deep those lie. Each is within a sphere whose radius is about 0.4 of its atom's shortest bond, so a change in that bond at the face changes the value by that alone.", "The cut breaks 36.9 Sn–Sn (2.99 to 3.45 Å) and 16.4 Co–Sn (2.72 Å) bonds per nm², for the two new faces together.", "The slab's two sides differ, so its energy and stress are their means, and any pair of numbers is in the order of the terminations.", "The slab is bare and stoichiometric. A learned potential (PET-OMat) chose its cut and starting positions, from which r²SCAN relaxed it, with its middle held. A reconstruction may have been missed, and no other thickness was tried.", "The values leave out spin–orbit coupling.", "The remaining notes are on the crystal's structure and ground state.", "A real form can lie above another if it is made at high pressure or temperature. DFT can also misrank two forms, as r²SCAN puts rutile above anatase, and hcp Co above bcc.", "r²SCAN puts the magnetic metals Cr, Fe and Co too low in energy beside many of their compounds, so one that has been made can seem unstable, most of all where that element is among its competing phases. r²SCAN puts grey tin, the reference for Sn, about 0.1 eV per atom too far below white tin, the metal (against the real difference in Mehl et al., arXiv:2010.07168). So a metal's formation energy can be about 0.1 eV too high for each Sn atom, as our fit to measured intermetallics also finds, with a wide scatter. That changes its energy above the hull only where elemental Sn is a competing phase.", "r²SCAN can give a metal moments that are too large, or that the real one lacks, and can choose the wrong order."], "values": {"mean_surface_energy_J_per_m2": 0.74, "work_function_eV": [4.42, 4.44], "mean_tensile_surface_stress_averaged_over_directions_N_per_m": 1.4, "outer_atoms_move_out_from_slab_middle_A": [{"Sn": 0.04}, {"Sn": 0.16}], "moment_within_spheres_of_topmost_atoms_μB": [{"Co": 0.72}, {"Co": 1.48}], "their_moment_within_spheres_in_the_crystal_μB": [{"Co": 0.59}, {"Co": 0.59}]}, "structure": {"cell": {"a": 6.32, "c": 5.452}, "sites": [["Co", "4a", 0, 0, 0.25], ["Sn", "8h", 0.1671, 0.6671, 0]], "relaxed_in": "r²SCAN", "starting_structure": "a measured one from the Crystallography Open Database", "slab": {"atoms": 36, "thickness_A": 13.4, "surface_cell": {"a": 5.45, "b": 8.94, "gamma": 90.0}}}, "ground_state": {"method": "r²SCAN", "program": "dft", "energy_above_hull_meV_per_atom": 112, "magnetic_order": "antiferromagnetic"}, "notes_on_the_results": {"notes": ["Another cut of this face gives 0.74 J/m².", "The remaining notes are on the crystal's structure and ground state.", "Another structure of this formula, one built by analogy with a form of IrSn₂, in space group Fm-3m, lies 55 meV per atom below the crystal."]}, "run_times": {"this_property": ["The learned potential PET-OMat, first guess at the structure, which DFT may not use (12 atoms): 7 s on 4 vCPUs (Intel Xeon).", "The learned potential PET-OMat, screening and relaxations of candidate slabs, 3 runs (at most 96 atoms): from 36 s (1 face) to 1.7 min (13 faces) on 16 vCPUs, summing to 3.1 min.", "r²SCAN relaxation in a fixed cell, 3 runs (spin-polarised, cell with vacuum): from 8.2 min (36 atoms, 30 k-points, 6 steps) to 67 min (24 atoms, 42 k-points, 4 steps) on 16 vCPUs (AMD EPYC), summing to 90 min.", "r²SCAN relaxation in a fixed cell (36 atoms, 35 k-points, spin-polarised, cell with vacuum, 7 steps): 51 min on 32 vCPUs (AMD EPYC).", "r²SCAN single point, 7 runs (spin-polarised): from 30 s (12 atoms, 990 k-points) to 9.8 min (36 atoms, 70 k-points, cell with vacuum) on 16 vCPUs, summing to 37 min.", "r²SCAN relaxation in a fixed cell, with its SCF unconverged, 2 runs (spin-polarised, cell with vacuum): 8.7 min (24 atoms, 42 k-points) and 9.1 min (36 atoms, 35 k-points, 3 steps) on 16 vCPUs (AMD EPYC).", "Together these used 67 vCPU-hours.", "These runs were for 4 cuts of its faces together."]}}